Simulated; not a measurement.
{"material": "amorphous In₇₀Si₂₁Zn₉ oxide", "nominal_atomic_percent": {"In": 27.34, "O": 60.94, "Si": 8.2, "Zn": 3.52}, "how_its_cells_were_made": "The learned potential PET-MAD-S 1.6 cooled 6 melts of about 102 atoms (starting temperature 3000 to 3900 K) at 67 to 85 K/ps, with its pressure corrected to DFT's, to 45% of their starting temperature, and then to 300 K in a few ps. VASP, in r²SCAN+rVV10 without spin, then relaxed each glass's atoms and volume at 0 K. Springs kept the hot anions from pairing. So fast a quench leaves more disorder than a real glass has, and the composition may really crystallise or unmix.", "cell": "Number 3 of 6. One cell's values scatter about the glass's.", "atoms_in_the_cell": {"In": 28, "O": 62, "Si": 8, "Zn": 4}, "structure": {"method": "A learned potential's quench, last relaxed in r²SCAN+rVV10 by our DFT code.", "cubic_cell_side_angstrom": 10.974, "positions_angstrom": {"In": [[9.62, 1.05, 2.95], [6.37, 3.34, 8.0], [0.06, 7.07, 5.33], [7.72, 3.6, 3.44], [5.96, 8.67, 7.18], [7.69, 1.19, 0.32], [3.58, 5.77, 6.27], [0.08, 0.17, 10.33], [8.35, 10.96, 8.54], [6.9, 6.17, 5.75], [9.54, 4.45, 6.5], [5.51, 3.39, 0.43], [3.9, 2.67, 5.12], [4.01, 0.54, 7.61], [10.28, 3.99, 1.51], [4.2, 5.87, 9.4], [1.09, 3.9, 4.17], [3.93, 10.6, 4.32], [0.99, 5.42, 8.53], [8.88, 6.97, 2.95], [2.24, 8.43, 9.45], [0.36, 9.04, 1.76], [1.26, 10.29, 6.43], [9.07, 9.33, 5.18], [6.66, 0.83, 5.43], [9.32, 7.99, 8.06], [2.38, 6.15, 1.28], [1.87, 1.68, 1.89]], "O": [[2.19, 6.91, 4.95], [2.4, 4.43, 9.86], [5.31, 8.54, 9.18], [7.38, 6.98, 7.67], [6.4, 6.13, 3.62], [4.15, 8.51, 3.75], [5.77, 0.08, 8.56], [8.46, 1.28, 6.84], [10.59, 5.21, 4.69], [9.96, 9.76, 9.1], [5.1, 7.19, 6.03], [10.32, 8.48, 3.57], [3.36, 0.2, 2.15], [5.78, 1.4, 1.23], [2.81, 2.06, 8.68], [4.54, 4.66, 4.66], [0.5, 7.0, 9.84], [1.15, 2.07, 10.78], [5.15, 10.3, 6.08], [5.83, 3.86, 2.47], [5.1, 1.29, 4.1], [7.35, 10.01, 4.21], [10.25, 7.22, 1.18], [10.75, 8.81, 6.47], [3.54, 2.65, 0.34], [1.94, 7.86, 2.48], [1.14, 4.83, 2.09], [10.16, 0.19, 4.94], [7.24, 10.23, 10.34], [7.34, 8.22, 2.22], [5.37, 2.12, 6.69], [0.04, 3.64, 8.1], [10.42, 6.26, 7.28], [10.14, 4.9, 10.62], [6.68, 2.52, 9.9], [8.23, 4.26, 8.29], [8.8, 7.04, 9.92], [4.95, 4.87, 7.73], [2.03, 9.56, 4.55], [0.1, 2.54, 2.82], [8.76, 5.05, 2.42], [0.11, 0.89, 7.26], [1.3, 9.57, 10.89], [8.33, 10.7, 1.84], [10.43, 2.75, 5.57], [2.71, 0.94, 5.96], [2.65, 6.65, 8.02], [5.89, 5.24, 10.44], [4.24, 6.01, 2.26], [7.96, 9.51, 7.05], [8.67, 2.54, 1.56], [7.64, 4.27, 5.52], [2.66, 2.77, 3.46], [9.35, 1.4, 9.89], [2.3, 3.96, 6.08], [5.67, 10.04, 2.21], [3.29, 7.16, 10.75], [4.55, 10.42, 10.87], [0.15, 0.15, 1.67], [2.57, 9.9, 8.02], [8.62, 7.24, 5.07], [8.06, 1.75, 4.17]], "Si": [[10.13, 6.56, 10.68], [7.24, 9.8, 2.6], [5.71, 9.99, 9.8], [4.77, 0.15, 1.35], [5.17, 5.13, 3.24], [2.48, 2.8, 10.09], [2.6, 8.14, 3.94], [9.95, 1.32, 6.13]], "Zn": [[9.55, 3.28, 9.37], [5.49, 7.67, 2.67], [7.36, 5.86, 9.3], [1.43, 2.51, 7.21]]}}, "density": {"method": "The volume that VASP's r²SCAN+rVV10 gave after the learned potential's quench.", "known_error": "It was 4% from the measured density (root mean square) in 45 oxide glasses and dense films.", "g_per_cm3": 5.9}, "thermal_conductivity": {"method": "Calculated by the harmonic theory of Allen and Feldman, in r²SCAN+rVV10 without spin, by our plane-wave PAW DFT code. That relaxed the cell's atoms again at its volume, to 0.003 eV/Å, and found its force constants by perturbation theory, at 500 eV and Γ. They were interpolated to 4×4×4 wavevectors, with the long-ranged forces of the Born charges. A mode's diffusivity sums its couplings to the others by the heat flux, and we gave that sum's delta function a Gaussian's standard deviation of 1.1 meV, which is four spacings of the lower half of the modes. The modes have Bose–Einstein statistics, and the structure is frozen at every temperature. Anharmonicity, the long free paths of sound waves, any electrons' heat and a film's interfaces are left out.", "known_error": "It usually reads low, and it failed its check on films. For about 55 bulk oxide glasses at room temperature, it gave a median 0.8 of the measured value, and 0.65 to 1.1 for eight in ten. About a quarter of those were measured as diffusivities, which we multiplied by our own heat capacities. For 19 oxide and nitride films the median was 0.8 too, but that range was 0.5 to 1.6, and it predicted the changes between one laboratory's films no better than assuming none. In–Zn and In–Ga–Zn oxides read 0.45 to 0.75, and no oxide of Hf or Zr could be checked. Other temperatures are nearly unchecked, and the cold values can be much lower still, as Si₃N₄'s was at 100 K.", "at_300_k_w_per_m_k": 0.683, "along_x_y_and_z_at_300_k_w_per_m_k": [0.673, 0.704, 0.671], "by_temperature_w_per_m_k": {"100 K": 0.399, "150 K": 0.514, "200 K": 0.592, "250 K": 0.646, "300 K": 0.683, "400 K": 0.728, "500 K": 0.753, "600 K": 0.768}}, "dielectric_response": {"method": "Perturbation theory in r²SCAN+rVV10 by our DFT code, on a shifted 2×2×2 mesh, with the ions' part from the harmonic modes at Γ. One soft mode can dominate that part in a cell.", "known_error": "These weren't themselves checked against measurements. In 356 oxide cells both constants were a median 2% above those of a method in VASP, whose static constant erred by about 25% against measured oxides. That one was 1.6 to 1.8 times too high for five of nine films with much La or Zr, and only 0.4 to 0.6 of the four highest measured constants, those of Nb₂O₅, SrTa₂O₆, LaLuO₃ and a bismuth borate.", "electronic_dielectric_constant": 3.87, "static_dielectric_constant": 12.8, "mean_born_charges_e": {"In": 3.21, "O": -2.01, "Si": 3.24, "Zn": 2.2}}, "run_times": ["r²SCAN+rVV10 relaxation, perturbation theory with a field and Allen–Feldman sums in our DFT code (102 atoms): 667 s on 16 vCPUs (AMD EPYC)."]}